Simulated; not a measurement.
{"formula": "Au", "space_group": "Fm-3m", "property": "the elastic constants, and the bulk, shear and Young's moduli", "method": {"name": "small strains, starting from the crystal as relaxed in BLYP", "program": "our DFT code", "run_in": "BLYP", "as_run": ["Our DFT code strained the relaxed crystal, in BLYP."], "in_general": "The cell is strained slightly along each independent direction, its atoms are relaxed, and the elastic constants are read from the stresses, in the ground state's own method and magnetic order. The moduli are Hill's means for a dense polycrystal at 0 K. They say how a perfect crystal gives at first, and nothing of when it yields or breaks. Our DFT code, VASP or ABINIT gives the forces and stresses, and our own scripts fit the constants to them. Outside our DFT code they also relax the atoms, and they correct VASP's stress for its cutoff."}, "notes": ["Our DFT code strained the relaxed crystal, in BLYP."], "values": {"bulk_modulus_in_GPa": 103, "shear_modulus_in_GPa": 7, "Young's_modulus_in_GPa": 19}, "structure": {"cell": {"a": 4.268}, "sites": [["Au", "4a", 0, 0, 0]], "relaxed_in": "BLYP", "starting_structure": "a measured one from the Crystallography Open Database"}, "notes_on_the_results": {"notes": ["Elastic constants in GPa (atoms relaxed under strains of about 2%): C₁₁ = 110, C₁₂ = 99.6, C₄₄ = 7.7.", "A polycrystal, by Hill's mean: bulk modulus 103 GPa, shear modulus 6.6 GPa, Young's modulus 19.5 GPa, Poisson's ratio 0.47."]}, "run_times": {"this_calculation": ["Our DFT code, BLYP relaxation in a fixed cell for the elastic constants, 2 runs (1 atom, 27×27×27 k-mesh, 1 step): 11 s each on 4 vCPUs (Intel Xeon)."]}}